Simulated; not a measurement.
{"formula": "TmAgSe2", "space_group": "P2_12_12_1", "property": "infrared spectrum", "method": {"name": "r²SCAN, from the harmonic vibrations at Γ and the Born charges", "program": "our DFT code", "known_error": "In our tests of r²SCAN on 200 measured infrared and Raman lines of 41 crystals, half of the frequencies were within 1.6% and nine in ten within 7%, soft ones worst, but no intensity was compared with a measurement; none of those tests used our PAW files with 4f in the core."}, "notes": ["By symmetry, the optical modes are 12A, seen in Raman spectra alone; and 11B1 + 11B2 + 11B3, seen in both Raman and infrared spectra.", "Only a few kinds of bond are examined in naming a mode's motion, so it may also stretch others.", "The lines are at their harmonic, transverse frequencies. Stability away from Γ wasn't calculated. Intensities are areas, averaged over directions and for a mole of the formula as it's written. A relative one has the largest as 100, and is null where symmetry forbids the line. Brackets give the direction of the field that is absorbed. Only the main shares of the kinetic energy are given.", "The remaining notes are on the crystal's structure and ground state.", "Tm is calculated as trivalent, with its 4f electrons held in the core, so their moment and levels are left out. Its PAW file is pslibrary's, regenerated with an added f projector that was set by agreement with VASP.", "Tm's empty 4f level may really lie below the conduction band, and narrow the gap.", "r²SCAN puts Cu's and Ag's filled d levels too high, so such a compound's gap is typically 0.6 to 1.1 eV too narrow, and can close."], "structure": {"cell": {"a": 4.169, "b": 6.803, "c": 13.614}, "sites": [["Ag", "4a", 0.0122, 0.208, 0.3761], ["Tm", "4a", 0.2275, 0.7098, 0.3715], ["Se", "4a", 0.2271, 0.585, 0.7258], ["Se", "4a", 0.2324, 0.9846, 0.5276]], "relaxed_in": "r²SCAN", "starting_structure": "a calculated one from the Materials Project"}, "values": {"infrared_active_lines": 33, "strongest_line_cm-1": 126, "its_intensity_km_per_mol": 238, "total_intensity_km_per_mol": 871, "highest_polar_longitudinal_frequency_cm-1": 208, "lines": [{"frequency_cm-1": 27, "symmetry": "A", "relative_intensity": null, "raman_active": true, "kinetic_energy": "Ag 78%, Se 16%"}, {"frequency_cm-1": 32, "symmetry": "B2 (∥ b)", "relative_intensity": 0, "raman_active": true, "kinetic_energy": "Ag 89%"}, {"frequency_cm-1": 40, "symmetry": "B1 (∥ c)", "relative_intensity": 0, "raman_active": true, "kinetic_energy": "Ag 53%, Tm 27%, Se 20%"}, {"frequency_cm-1": 40, "symmetry": "A", "relative_intensity": null, "raman_active": true, "kinetic_energy": "Tm 47%, Se 31%, Ag 22%"}, {"frequency_cm-1": 46, "symmetry": "A", "relative_intensity": null, "raman_active": true, "kinetic_energy": "Tm 53%, Ag 30%, Se 18%"}, {"frequency_cm-1": 49, "symmetry": "B3 (∥ a)", "relative_intensity": 0, "raman_active": true, "kinetic_energy": "Ag 68%, Se 20%"}, {"frequency_cm-1": 50, "symmetry": "B1 (∥ c)", "relative_intensity": 0, "raman_active": true, "kinetic_energy": "Ag 49%, Tm 29%, Se 22%"}, {"frequency_cm-1": 50, "symmetry": "B3 (∥ a)", "relative_intensity": 1, "raman_active": true, "kinetic_energy": "Ag 73%, Tm 16%"}, {"frequency_cm-1": 58, "symmetry": "A", "relative_intensity": null, "raman_active": true, "kinetic_energy": "Ag 63%, Se 19%, Tm 18%"}, {"frequency_cm-1": 59, "symmetry": "B2 (∥ b)", "relative_intensity": 0, "raman_active": true, "kinetic_energy": "Tm 62%, Se 25%"}, {"frequency_cm-1": 59, "symmetry": "B1 (∥ c)", "relative_intensity": 0, "raman_active": true, "kinetic_energy": "Ag 61%, Tm 26%"}, {"frequency_cm-1": 72, "symmetry": "B2 (∥ b)", "relative_intensity": 0, "raman_active": true, "kinetic_energy": "Ag 76%, Tm 16%"}, {"frequency_cm-1": 73, "symmetry": "A", "relative_intensity": null, "raman_active": true, "kinetic_energy": "Ag 53%, Tm 37%"}, {"frequency_cm-1": 75, "symmetry": "B3 (∥ a)", "relative_intensity": 0, "raman_active": true, "kinetic_energy": "Ag 81%"}, {"frequency_cm-1": 75, "symmetry": "B1 (∥ c)", "relative_intensity": 0, "raman_active": true, "kinetic_energy": "Tm 53%, Ag 35%"}, {"frequency_cm-1": 79, "symmetry": "B2 (∥ b)", "relative_intensity": 2, "raman_active": true, "kinetic_energy": "Ag 55%, Se 28%, Tm 17%", "motion": "stretches Ag–Se"}, {"frequency_cm-1": 88, "symmetry": "B2 (∥ b)", "relative_intensity": 0, "raman_active": true, "kinetic_energy": "Tm 76%, Se 23%"}, {"frequency_cm-1": 89, "symmetry": "B3 (∥ a)", "relative_intensity": 0, "raman_active": true, "kinetic_energy": "Tm 60%, Se 29%"}, {"frequency_cm-1": 98, "symmetry": "B3 (∥ a)", "relative_intensity": 6, "raman_active": true, "kinetic_energy": "Tm 83%"}, {"frequency_cm-1": 100, "symmetry": "B1 (∥ c)", "relative_intensity": 0, "raman_active": true, "kinetic_energy": "Ag 41%, Se 35%, Tm 24%", "motion": "stretches Ag–Se"}, {"frequency_cm-1": 114, "symmetry": "A", "relative_intensity": null, "raman_active": true, "kinetic_energy": "Se 62%, Tm 23%", "motion": "stretches Ag–Se"}, {"frequency_cm-1": 123, "symmetry": "B2 (∥ b)", "relative_intensity": 0, "raman_active": true, "kinetic_energy": "Se 73%, Ag 21%", "motion": "stretches Ag–Se"}, {"frequency_cm-1": 123, "symmetry": "A", "relative_intensity": null, "raman_active": true, "kinetic_energy": "Se 67%, Tm 25%"}, {"frequency_cm-1": 126, "symmetry": "B3 (∥ a)", "relative_intensity": 100, "raman_active": true, "kinetic_energy": "Se 55%, Tm 43%", "motion": "stretches Tm–Se"}, {"frequency_cm-1": 127, "symmetry": "B1 (∥ c)", "relative_intensity": 76, "raman_active": true, "kinetic_energy": "Se 66%, Tm 29%", "motion": "stretches Tm–Se"}, {"frequency_cm-1": 129, "symmetry": "A", "relative_intensity": null, "raman_active": true, "kinetic_energy": "Se 45%, Tm 45%", "motion": "stretches Tm–Se"}, {"frequency_cm-1": 133, "symmetry": "B3 (∥ a)", "relative_intensity": 10, "raman_active": true, "kinetic_energy": "Se 93%", "motion": "stretches Tm–Se"}, {"frequency_cm-1": 136, "symmetry": "B2 (∥ b)", "relative_intensity": 11, "raman_active": true, "kinetic_energy": "Se 85%", "motion": "stretches Tm–Se"}, {"frequency_cm-1": 138, "symmetry": "B1 (∥ c)", "relative_intensity": 0, "raman_active": true, "kinetic_energy": "Se 66%, Ag 18%, Tm 17%", "motion": "stretches Tm–Se and Ag–Se"}, {"frequency_cm-1": 145, "symmetry": "A", "relative_intensity": null, "raman_active": true, "kinetic_energy": "Se 71%, Tm 21%", "motion": "stretches Tm–Se"}, {"frequency_cm-1": 146, "symmetry": "B1 (∥ c)", "relative_intensity": 29, "raman_active": true, "kinetic_energy": "Se 81%", "motion": "stretches Tm–Se and Ag–Se"}, {"frequency_cm-1": 146, "symmetry": "B2 (∥ b)", "relative_intensity": 33, "raman_active": true, "kinetic_energy": "Se 71%, Tm 28%", "motion": "stretches Tm–Se"}, {"frequency_cm-1": 149, "symmetry": "B2 (∥ b)", "relative_intensity": 53, "raman_active": true, "kinetic_energy": "Se 74%, Tm 17%", "motion": "stretches Tm–Se and Ag–Se"}, {"frequency_cm-1": 156, "symmetry": "B3 (∥ a)", "relative_intensity": 1, "raman_active": true, "kinetic_energy": "Se 81%, Ag 18%", "motion": "stretches Ag–Se"}, {"frequency_cm-1": 157, "symmetry": "B1 (∥ c)", "relative_intensity": 0, "raman_active": true, "kinetic_energy": "Se 61%, Tm 38%", "motion": "stretches Tm–Se"}, {"frequency_cm-1": 163, "symmetry": "A", "relative_intensity": null, "raman_active": true, "kinetic_energy": "Se 90%", "motion": "stretches Tm–Se"}, {"frequency_cm-1": 166, "symmetry": "B1 (∥ c)", "relative_intensity": 21, "raman_active": true, "kinetic_energy": "Se 89%", "motion": "stretches Tm–Se and Ag–Se"}, {"frequency_cm-1": 169, "symmetry": "B3 (∥ a)", "relative_intensity": 2, "raman_active": true, "kinetic_energy": "Se 85%", "motion": "stretches Ag–Se and Tm–Se"}, {"frequency_cm-1": 173, "symmetry": "A", "relative_intensity": null, "raman_active": true, "kinetic_energy": "Se 80%", "motion": "stretches Ag–Se and Tm–Se"}, {"frequency_cm-1": 174, "symmetry": "B2 (∥ b)", "relative_intensity": 13, "raman_active": true, "kinetic_energy": "Se 92%", "motion": "stretches Tm–Se"}, {"frequency_cm-1": 175, "symmetry": "B3 (∥ a)", "relative_intensity": 0, "raman_active": true, "kinetic_energy": "Se 87%", "motion": "stretches Tm–Se and Ag–Se"}, {"frequency_cm-1": 180, "symmetry": "A", "relative_intensity": null, "raman_active": true, "kinetic_energy": "Se 90%", "motion": "stretches Tm–Se"}, {"frequency_cm-1": 196, "symmetry": "B2 (∥ b)", "relative_intensity": 0, "raman_active": true, "kinetic_energy": "Se 76%, Tm 19%", "motion": "stretches Tm–Se and Ag–Se"}, {"frequency_cm-1": 198, "symmetry": "B1 (∥ c)", "relative_intensity": 2, "raman_active": true, "kinetic_energy": "Se 98%", "motion": "stretches Tm–Se"}, {"frequency_cm-1": 206, "symmetry": "B3 (∥ a)", "relative_intensity": 1, "raman_active": true, "kinetic_energy": "Se 82%, Tm 17%", "motion": "stretches Tm–Se"}]}, "ground_state": {"method": "r²SCAN", "program": "our DFT code", "energy_above_hull_meV_per_atom": 5, "magnetic_order_without_4f_moments": "none"}, "notes_on_the_results": {"notes": ["The Born charges, as means over directions and each element's atoms, are 1.18 for Ag, 4.09 for Tm and −2.63 for Se. A line's dipole needn't follow from the mean Born charges, since their principal values run from −3.67 to −1.67 for Se.", "The remaining notes are on the crystal's structure and ground state.", "The crystal lies 5 meV per atom above another structure of this formula, one built by analogy with a form of TmAgTe₂, in space group P-42_1m."]}, "run_times": {"this_property": ["Our DFT code, r²SCAN DFPT Γ-point phonons, permittivity and Born charges with their ground state (16 atoms, 48 k-points, 960-point k-mesh for the field's response in a reduced basis): 4.7 min on one H100 GPU."]}}